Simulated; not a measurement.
{"series": "Mo(C6H6)* → Mo(cyclo[CCHCHCHCHCH])* + H* (C6H6 is benzene, C6H6) on Mo₃Si(110)", "what_changes": "the layer that covers the face", "about": "These values are gathered from the members' own records, and the series may have further members that aren't given here. A pair of members is compared in the methods that have both. The methods disagree on it if two put it in opposite orders, each by more than any stated margin, and it's otherwise too close to tell if one is within that margin. Signs are counted likewise. A percentage is null where the mean size is within the margin. Agreement between methods doesn't show that they're right.", "quantities": [{"quantity": "the top above the reactants, in eV", "methods_and_checks": ["Plane-wave PAW DFT. rev-vdW-DF2 made the structures and vibrations, from starts that learned potentials proposed, and r²SCAN+rVV10, optB88-vdW and RPBE are single points on those structures. optB88-vdW is close kin to rev-vdW-DF2, so their agreement shows little. RPBE has no dispersion, so it binds large fragments too weakly, to the slab and to each other. A star marks what is adsorbed. Energies are electronic, with no zero-point energy unless they say so. PET-MAD ran with D3 dispersion. A covered cell keeps its whole layer, and no barrier to getting through that is counted. Against 15 barriers of small molecules on Ru, Rh, Ir and NiAl, derived from measurements (three are those of functionals that match molecular beams, one of them RPBE), the mean absolute error was 0.41 eV (46% of the mean size) in rev-vdW-DF2, 0.50 (55%) in r²SCAN+rVV10, 0.35 (39%) in optB88-vdW and 0.16 (18%) in RPBE. On average rev-vdW-DF2 put the 7 from the gas 0.56 eV (77%) too low, the 5 splittings on the surface 0.29 eV (31%) too low and the 3 recombinations 0.28 eV (22%) too high. In rev-vdW-DF2, 29 differences between them of over 0.2 eV (0.87 on average) were 58% off, and 86% had the right sign. So rev-vdW-DF2 missed our pass mark (0.2 eV and 25%, with differences under 50% off and 85% right in sign). RPBE met it. Trends between faces are barely tested. No measured case had a halogen, a precursor or a large ligand, or was on Mo or a silicide. That check is of clean faces. Among spectators only two values were checked, water's binding among O on Ru and CO's barrier to burning among O on Rh (with 0.44 of a layer, against the measured 0.5), and the mean absolute error was 0.18 eV (20% of the mean size) in rev-vdW-DF2, 0.33 (37%) in r²SCAN+rVV10, 0.18 (21%) in optB88-vdW and 0.27 (30%) in RPBE. These are too few for a pass."], "members": [{"member": "none", "rev-vdW-DF2": 1.67, "r²SCAN+rVV10": 1.75, "optB88-vdW": 1.75, "RPBE": 1.85}, {"member": "Si*, 24 in the cell, or 17.7 a nm²", "note": "Its own record lists doubts.", "rev-vdW-DF2": 1.79, "r²SCAN+rVV10": 2.02, "optB88-vdW": 1.66, "RPBE": 1.39}], "agreement": {"margin": 0.05, "all methods but RPBE": {"on_each_member's_sign": {"agree": 2, "disagree": 0}, "on_each_pair's_order": {"agree": 0, "disagree": 1}}, "all methods": {"on_each_member's_sign": {"agree": 2, "disagree": 0}, "on_each_pair's_order": {"agree": 0, "disagree": 1}}, "r²SCAN+rVV10 against rev-vdW-DF2": {"on_each_member's_sign": {"agree": 2, "disagree": 0}, "on_each_pair's_order": {"agree": 1, "disagree": 0}, "mean_difference": 0.155, "mean_absolute_difference_as_percent_of_the_mean_size": 9.0, "mean_absolute_difference_in_changes_between_members_as_percent_of_their_mean_size": 125.0}, "optB88-vdW against rev-vdW-DF2": {"on_each_member's_sign": {"agree": 2, "disagree": 0}, "on_each_pair's_order": {"agree": 0, "disagree": 1}, "mean_difference": -0.025, "mean_absolute_difference_as_percent_of_the_mean_size": 6.1, "mean_absolute_difference_in_changes_between_members_as_percent_of_their_mean_size": 175.0}, "RPBE against rev-vdW-DF2": {"on_each_member's_sign": {"agree": 2, "disagree": 0}, "on_each_pair's_order": {"agree": 0, "disagree": 1}, "mean_difference": -0.11, "mean_absolute_difference_as_percent_of_the_mean_size": 16.8, "mean_absolute_difference_in_changes_between_members_as_percent_of_their_mean_size": 483.3}}}]}